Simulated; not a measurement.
{"material": "amorphous SiO₂/largely crystalline HfO₂ with an oxide layer of 75% Sr and 25% Lu", "family": "dipole layers between amorphous silica and largely crystalline hafnia", "design": {"dopant": "Sr", "codopant": "Lu", "share": 25}, "added_cations_1e14_per_cm2": {"Lu": 1.81, "Sr": 5.44}, "method": "Learned potentials made this structure. NEP89 quenched the two films, and PET-MAD relaxed them, and then, with every mass set to 25 u, melted the middle of the stack at 5000 K, held it at 3200 K for 4.5 ps, cooled it to 1400 K in 9 ps and then to 100 K, and relaxed it. r²SCAN at 500 eV (PAW, Γ point, dipole correction) then relaxed it for up to 12 steps, towards 0.12 eV/Å. Atoms tagged 0 stayed where the potentials put them, and those tagged 2 moved as one body. The undoped stacks' and crystalline oxides' values were calculated beforehand in the DFT code, with the same PAW files. A threshold shift is the vacuum step of a blank, which is the same stack with a layer of HfO₂, less this stack's.", "check_against_measurements": "This method missed its check: for six elements, differences between mean shifts were 0.32 V off, where 0.25 was allowed and predicting no change gives 0.44. That supports a large change's direction, and not its size. The other quantities are unchecked. No measured shift was compared for Lu. Measured with Sr alone, in other stacks: the most negative of five caps of unknown dose (Kirsch et al., Applied Physics Letters, 2008), whose shifts were 0.25 to 0.6 V in size (Sivasubramani et al., VLSI Symposium 2007).", "limits": "There is no silicon channel, gate metal or fixed charge, and the layer was put at the interface by hand. The potentials have no explicit long-range electrostatics. PET-MAD's energies favour large dipoles more than r²SCAN's do, so it probably exaggerates differences between layers. The slab's free faces can set its gap. The melt's height is fixed by an assumed volume for each oxide, which the added thickness mostly repeats.", "note": "This is one small glass. Its step scatters from glass to glass by 0.6 to 1.2 V, depending on the layer, so only the mean of many is a prediction. A state's shares are as the DFT code divides it among the atoms, and another division would give other shares.", "zero_of_the_shifts": "The blank only adds HfO₂ to HfO₂, which should shift nothing, yet its vacuum step lies 0.26 ± 0.05 V from that of the stack with no layer, for an unknown cause. So the zero of these shifts is unsure by about that much, and those from the blank were mostly more negative than the measured ones.", "threshold_shift_of_all_cells_V": {"mean": -1.041, "standard_error": 0.085, "cells": 128, "mean_from_the_stack_with_no_layer": -0.776}, "r2SCAN": {"vacuum_step_hafnia_less_silica_eV": 1.716, "slab_gap_eV": 2.1, "highest_filled_state_shares": {"O": 0.94, "Si": 0.0, "Hf": 0.03, "Sr": 0.02, "Lu": 0.0}, "lowest_empty_state_shares": {"O": 0.55, "Si": 0.1, "Hf": 0.0, "Sr": 0.2, "Lu": 0.15}, "threshold_shift_V": -3.055, "largest_force_left_eV_per_angstrom": 0.105, "dopants": {"Lu": {"effective_coordination_number": 3.79, "oxygen_bond_angstrom": 2.112, "share_of_its_oxygens_on_Si": 0.56, "share_of_its_oxygens_on_Hf": 0.33}, "Sr": {"effective_coordination_number": 4.15, "oxygen_bond_angstrom": 2.461, "share_of_its_oxygens_on_Si": 0.38, "share_of_its_oxygens_on_Hf": 0.57}}, "Si_O_Si_bridges": 44, "oxygens_on_one_Si": 8, "O_O_bonds": 0}, "structure_from_the_learned_potentials": {"cell_angstrom": [10.5, 10.5, 30.0], "elements": "O Si O O O O Si O O O Si O O O Si O O Si O Si O Si O O O Si O Si Si O Si Si O O O O Si O O O O O Si O O O O O Si Si Si Si O O O O O O O O Si O O Si Si Si O O Si O Si O Hf O O O Hf Hf Hf O O O Hf Hf O O O Hf Hf O O Hf O O O O Hf O O Hf Hf Hf O O O O O O Hf O Hf O O O O O Hf O Hf Hf O Hf O Hf O O O O O O Hf O Hf O O O O O Hf Hf O O O O O O Sr O Sr O Sr Sr O O O Sr O Sr O Lu Lu", "tags": "10101111011001011011101010001011110111000010000100101010010000010110110022222221112212211212111112211222112221112121212121212121221122121211121111111111111111111", "positions_angstrom": [[5.283, 1.61, 13.549], [9.276, 6.598, 9.184], [1.431, 10.18, 10.799], [2.996, 5.014, 5.467], [7.21, 1.235, 11.742], [10.259, 5.603, 15.565], [8.693, 5.088, 11.769], [8.226, 8.702, 12.509], [1.563, 6.036, 7.198], [8.849, 6.336, 10.714], [0.124, 0.504, 11.371], [9.256, 2.443, 7.752], [2.486, 1.594, 9.192], [7.747, 0.274, 14.117], [8.118, 1.306, 7.641], [9.341, 0.309, 10.398], [4.586, 5.597, 12.737], [5.619, 5.34, 8.738], [3.554, 1.02, 11.61], [2.826, 0.415, 10.276], [7.085, 4.852, 11.969], [3.418, 9.474, 7.721], [3.264, 3.348, 13.029], [8.483, 7.932, 8.666], [5.836, 9.676, 12.718], [4.455, 5.193, 6.17], [5.246, 6.572, 5.808], [1.819, 4.564, 6.535], [6.783, 8.748, 11.768], [4.248, 5.209, 7.828], [3.647, 1.736, 13.142], [0.424, 3.511, 10.674], [6.772, 4.239, 18.839], [9.333, 3.804, 11.034], [0.328, 7.123, 9.131], [6.107, 7.319, 11.567], [8.946, 9.681, 13.617], [1.352, 4.619, 11.266], [0.644, 3.569, 9.039], [4.739, 2.2, 7.884], [10.146, 8.079, 6.757], [4.772, 8.794, 7.146], [8.981, 4.902, 14.8], [6.522, 4.073, 8.219], [7.016, 1.912, 6.607], [3.622, 9.763, 9.324], [6.17, 6.789, 8.266], [6.982, 9.533, 10.366], [5.922, 2.996, 7.128], [5.887, 7.631, 6.893], [7.72, 0.489, 10.388], [8.675, 8.676, 7.24], [2.744, 1.132, 14.301], [8.685, 10.321, 7.289], [0.626, 2.04, 11.381], [0.257, 4.085, 6.432], [2.465, 3.141, 7.056], [9.301, 5.472, 13.209], [2.119, 8.528, 7.574], [7.323, 1.287, 9.055], [10.026, 3.853, 7.885], [3.101, 0.407, 6.988], [5.366, 3.873, 5.868], [5.79, 5.747, 11.706], [0.922, 7.451, 7.637], [6.478, 0.642, 13.08], [2.17, 5.898, 13.53], [9.201, 5.213, 8.285], [3.42, 4.87, 13.672], [5.121, 5.337, 10.268], [3.167, 1.871, 7.736], [7.318, 8.254, 6.403], [9.755, 2.402, 23.003], [8.4, 9.406, 24.464], [3.149, 5.902, 24.473], [8.399, 5.902, 24.465], [9.767, 5.901, 22.996], [7.098, 4.149, 24.102], [9.767, 9.403, 22.995], [9.498, 7.661, 18.843], [4.308, 0.7, 18.792], [7.031, 9.443, 20.567], [1.853, 7.652, 24.103], [7.104, 7.652, 24.095], [1.518, 4.384, 18.661], [8.341, 0.666, 22.513], [5.95, 2.404, 24.531], [0.237, 2.537, 18.906], [8.122, 7.703, 20.395], [3.091, 4.144, 22.522], [9.594, 0.601, 18.884], [1.845, 0.654, 24.11], [9.533, 5.924, 20.885], [4.253, 9.43, 20.792], [6.985, 2.402, 20.549], [9.51, 8.767, 14.784], [5.585, 9.452, 18.984], [0.697, 2.402, 24.533], [5.62, 4.15, 22.718], [5.603, 2.421, 18.999], [2.899, 4.116, 20.323], [4.515, 5.902, 23.001], [0.371, 4.15, 22.72], [5.959, 5.907, 24.523], [2.06, 8.082, 15.796], [6.885, 0.676, 18.727], [3.104, 7.654, 22.519], [5.619, 0.656, 22.719], [4.503, 2.404, 23.01], [1.771, 2.345, 20.249], [2.927, 0.604, 20.288], [4.26, 5.883, 20.86], [5.96, 9.401, 24.525], [5.485, 6.056, 17.143], [5.63, 7.654, 22.707], [9.515, 2.422, 20.799], [7.098, 0.655, 24.102], [4.24, 4.199, 18.828], [4.514, 9.404, 23.003], [0.349, 9.36, 19.263], [3.141, 2.405, 24.491], [2.889, 7.652, 20.438], [8.342, 4.143, 22.514], [8.111, 4.142, 20.398], [0.708, 5.906, 24.527], [1.732, 0.174, 18.574], [3.149, 9.405, 24.475], [4.243, 2.408, 20.802], [0.371, 0.656, 22.72], [3.09, 0.666, 22.524], [5.591, 5.925, 19.222], [4.198, 7.629, 18.925], [1.846, 4.149, 24.109], [8.392, 2.404, 24.482], [1.706, 9.367, 20.741], [0.382, 7.653, 22.71], [7.039, 5.938, 20.691], [8.355, 7.654, 22.509], [8.165, 0.676, 20.367], [0.275, 5.92, 19.306], [9.539, 9.394, 20.867], [0.707, 9.4, 24.526], [9.503, 4.22, 18.9], [1.496, 7.579, 18.816], [6.781, 7.655, 18.841], [3.894, 4.677, 15.19], [2.467, 6.45, 10.979], [1.738, 5.878, 20.705], [3.23, 10.198, 16.493], [10.16, 10.498, 12.853], [3.071, 6.353, 17.085], [0.952, 2.932, 14.993], [0.16, 2.202, 16.991], [7.536, 5.473, 15.256], [6.002, 2.536, 16.964], [8.228, 1.515, 16.652], [5.503, 9.319, 16.996], [7.208, 7.677, 16.496], [9.029, 3.303, 14.839], [5.856, 4.382, 16.07], [0.686, 7.247, 14.652]]}, "structure_after_r2SCAN": {"cell_angstrom": [10.5, 10.5, 30.0], "elements": "O Si O O O O Si O O O Si O O O Si O O Si O Si O Si O O O Si O Si Si O Si Si O O O O Si O O O O O Si O O O O O Si Si Si Si O O O O O O O O Si O O Si Si Si O O Si O Si O Hf O O O Hf Hf Hf O O O Hf Hf O O O Hf Hf O O Hf O O O O Hf O O Hf Hf Hf O O O O O O Hf O Hf O O O O O Hf O Hf Hf O Hf O Hf O O O O O O Hf O Hf O O O O O Hf Hf O O O O O O Sr O Sr O Sr Sr O O O Sr O Sr O Lu Lu", "tags": "10101111011001011011101010001011110111000010000100101010010000010110110022222221112212211212111112211222112221112121212121212121221122121211121111111111111111111", "positions_angstrom": [[5.401, 1.59, 13.497], [9.276, 6.598, 9.184], [1.471, 10.193, 10.786], [2.996, 5.014, 5.467], [7.311, 1.22, 11.732], [10.406, 5.522, 15.544], [8.764, 5.089, 11.774], [8.326, 8.668, 12.45], [1.563, 6.036, 7.198], [8.853, 6.334, 10.7], [0.172, 0.533, 11.342], [9.256, 2.443, 7.752], [2.486, 1.594, 9.192], [7.856, 0.213, 14.072], [8.118, 1.306, 7.641], [9.41, 0.352, 10.328], [4.69, 5.647, 12.746], [5.619, 5.34, 8.738], [3.675, 0.988, 11.543], [2.858, 0.42, 10.27], [7.161, 4.838, 11.983], [3.418, 9.474, 7.721], [3.477, 3.338, 12.843], [8.483, 7.932, 8.666], [5.932, 9.654, 12.675], [4.455, 5.193, 6.17], [5.246, 6.572, 5.808], [1.819, 4.564, 6.535], [6.88, 8.733, 11.727], [4.248, 5.209, 7.828], [3.788, 1.726, 13.061], [0.454, 3.533, 10.677], [7.042, 4.116, 18.438], [9.362, 3.802, 11.011], [0.328, 7.123, 9.131], [6.198, 7.31, 11.505], [9.048, 9.635, 13.567], [1.366, 4.674, 11.222], [0.644, 3.569, 9.039], [4.739, 2.2, 7.884], [10.146, 8.079, 6.757], [4.772, 8.794, 7.146], [9.187, 4.777, 14.717], [6.522, 4.073, 8.219], [7.016, 1.912, 6.607], [3.622, 9.763, 9.324], [6.17, 6.789, 8.266], [7.069, 9.53, 10.327], [5.922, 2.996, 7.128], [5.887, 7.631, 6.893], [7.787, 0.492, 10.374], [8.675, 8.676, 7.24], [2.856, 1.142, 14.19], [8.685, 10.321, 7.289], [0.692, 2.061, 11.352], [0.257, 4.085, 6.432], [2.465, 3.141, 7.056], [9.439, 5.514, 13.161], [2.119, 8.528, 7.574], [7.323, 1.287, 9.055], [10.026, 3.853, 7.885], [3.101, 0.407, 6.988], [5.366, 3.873, 5.868], [5.887, 5.744, 11.705], [0.922, 7.451, 7.637], [6.587, 0.61, 13.068], [2.302, 5.758, 13.552], [9.201, 5.213, 8.285], [3.592, 4.775, 13.654], [5.18, 5.323, 10.277], [3.167, 1.871, 7.736], [7.318, 8.254, 6.403], [10.068, 2.265, 22.718], [8.713, 9.269, 24.179], [3.463, 5.764, 24.189], [8.713, 5.764, 24.18], [10.081, 5.764, 22.712], [7.412, 4.012, 23.818], [10.081, 9.266, 22.71], [9.768, 7.522, 18.538], [4.558, 0.552, 18.539], [7.311, 9.291, 20.331], [2.166, 7.514, 23.818], [7.418, 7.515, 23.81], [1.801, 4.226, 18.346], [8.655, 0.529, 22.228], [6.263, 2.267, 24.246], [0.519, 2.376, 18.699], [8.423, 7.559, 20.129], [3.405, 4.007, 22.237], [9.836, 0.424, 18.614], [2.158, 0.517, 23.826], [9.823, 5.792, 20.584], [4.535, 9.306, 20.524], [7.282, 2.295, 20.253], [9.626, 8.714, 14.715], [5.852, 9.305, 18.77], [1.011, 2.265, 24.248], [5.934, 4.012, 22.434], [5.864, 2.236, 18.757], [3.201, 3.987, 20.032], [4.829, 5.765, 22.716], [0.685, 4.012, 22.435], [6.273, 5.77, 24.238], [2.225, 8.054, 15.596], [7.142, 0.515, 18.509], [3.417, 7.517, 22.234], [5.933, 0.519, 22.434], [4.816, 2.266, 22.725], [2.067, 2.23, 20.019], [3.196, 0.473, 20.053], [4.54, 5.725, 20.568], [6.274, 9.263, 24.24], [5.686, 6.044, 16.911], [5.944, 7.516, 22.422], [9.809, 2.271, 20.501], [7.412, 0.518, 23.817], [4.53, 4.058, 18.492], [4.828, 9.266, 22.718], [0.621, 9.224, 18.99], [3.454, 2.268, 24.206], [3.143, 7.522, 20.188], [8.656, 4.006, 22.23], [8.389, 4.012, 20.102], [1.022, 5.768, 24.242], [1.974, 0.1, 18.338], [3.462, 9.268, 24.19], [4.543, 2.282, 20.508], [0.685, 0.519, 22.435], [3.404, 0.528, 22.239], [5.859, 5.814, 18.968], [4.463, 7.515, 18.699], [2.16, 4.012, 23.825], [8.705, 2.267, 24.197], [1.983, 9.241, 20.465], [0.695, 7.516, 22.425], [7.325, 5.774, 20.397], [8.668, 7.517, 22.224], [8.444, 0.519, 20.119], [0.547, 5.771, 19.004], [9.827, 9.24, 20.581], [1.021, 9.262, 24.241], [9.784, 4.069, 18.619], [1.767, 7.455, 18.548], [7.052, 7.529, 18.605], [4.062, 4.478, 15.137], [2.612, 6.438, 11.162], [2.02, 5.724, 20.393], [3.503, 10.189, 16.336], [10.224, 10.476, 12.793], [3.322, 6.325, 16.868], [1.264, 3.01, 15.043], [0.356, 2.012, 16.791], [7.709, 5.234, 15.162], [6.196, 2.233, 16.721], [8.488, 1.312, 16.499], [5.752, 9.19, 16.765], [7.435, 7.551, 16.289], [9.377, 3.204, 14.582], [6.066, 4.201, 16.126], [0.786, 7.18, 14.6]]}, "run_times": ["melt and quench of 2 cells with the learned potential PET-MAD, 64 runs (161 atoms): 2,335 to 5,266 s each on 4 vCPUs (AMD EPYC, Intel Xeon).", "r²SCAN relaxation, 128 runs (161 atoms): 110 to 1,275 s each on 16 vCPUs (AMD EPYC, Intel Xeon).", "HSE06 single point, 4 runs (161 atoms): 382 to 676 s each on 16 vCPUs (AMD EPYC)."]}